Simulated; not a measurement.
{"material": "amorphous In₄₇Sn₂₈Al₁₈Zn₇ oxide", "family": "amorphous oxide semiconductors", "design": {"base": "In", "second": "Sn", "second_percent": 28, "third": "Al", "third_percent": 18, "fourth": "Zn", "fourth_percent": 7}, "nominal_atomic_percent": {"Al": 6.91, "In": 18.04, "O": 61.61, "Sn": 10.75, "Zn": 2.69}, "method": "One cell of this glass, which learned potentials quenched from the melt and DFT then relaxed. One cell's values scatter about the glass's. Springs kept the hot anions from pairing. So fast a quench leaves more disorder than a real glass has, and the composition may really crystallise or unmix. VASP then calculated the cells in r²SCAN+rVV10 at one k-point, without spin. A cell counts as relaxed if no force is over 0.15 eV/Å. A learned potential proposes how the ions follow a strain or a field, and directions in which it slides are pinned. That can leave one cell's modulus a fifth too high. The moduli are Voigt's averages, an upper bound. Neighbours are counted within 1.32 times the cation's usual distance to its three nearest anions, and their means are over the cations. The mean bond length averages each kind of bond's median. The formation energy is from the elements' crystals and molecules, whose runs had their own cutoff and k-meshes, with no correction. The electrons' responses are plain r²SCAN's. ε∞ is from our DFT code, by perturbation theory on a 3×3×3 mesh, with the cells as VASP had relaxed them. The ions' part of κ is VASP's, with Born charges from a finite field at one k-point. The spectrum is VASP's, of independent electrons on a 3×3×3 mesh, with the empty bands raised by HSE06's shift. Tauc's line is fitted where α is 30,000 to 200,000 per cm, and no gap is given where it ends well below the cells' lowest transitions. The index is at 633 nm, from our DFT code's ε∞, with that spectrum's dispersion.", "check_against_measurements": {"summary": "Against measurements on dense films and bulk glasses of oxides and oxynitrides, this method's mean error, and its root-mean-square error in a change, were: density 1% low and 5% (45 cases); Young's modulus 18% low and 21% (29 cases); index 1% high and 3% (34 cases); dielectric constant κ 3% low and 37% (76 cases); Tauc gap 13% low and 23% (31 cases, and 1 with no value). Over amorphous materials of all sorts, they were 1% high and 2% for 50 bond lengths, and 1% high and 13% for 53 coordination numbers. No formation energy or thermal conductivity was compared. Those cases had ε∞ from VASP's finite field at one k-point, so the index and κ with our DFT code's ε∞ haven't been compared with measurements.", "properties": {"density": {"bar": "met", "least_change_taken_as_resolved": "12%"}, "Young's modulus": {"bar": "missed, with an error in a change of 21% (23% among films), against a bar of 11% and 64% for predicting no change", "least_change_taken_as_resolved": "26%"}, "refractive index": {"bar": "missed, with an error in a change of 4.1% among films, against a bar of 3.5% and 19% for predicting no change", "least_change_taken_as_resolved": "7%"}, "dielectric constant κ": {"bar": "missed, with an error in a change of 37% (45% among films), against a bar of 15% and 90% for predicting no change", "least_change_taken_as_resolved": "57%"}, "mean bond length": {"bar": "missed, with an error in a change of 2.7% among films, against a bar of 2% and 22% for predicting no change", "least_change_taken_as_resolved": "4%"}, "mean coordination number": {"bar": "missed, with an error in a change of 13% (15% among films), against a bar of 10% and 69% for predicting no change", "least_change_taken_as_resolved": "17%"}}}, "atoms_in_the_cell": {"Al": 7, "In": 17, "O": 61, "Sn": 11, "Zn": 3}, "density_g_per_cm3": 6.218, "youngs_modulus_gpa": 120.725, "mean_coordination": 5.474, "mean_bond_length_angstrom": 2.063, "formation_energy_ev_per_atom": -2.01, "static_dielectric_constant": 14.964, "refractive_index": 2.077, "bulk_modulus_gpa": 110.63, "shear_modulus_gpa": 45.794, "electronic_dielectric_constant": 4.115, "hse06_gap_between_levels_at_gamma_ev": 2.568, "failures": [], "structure_from_the_learned_potential": {"cubic_cell_side_angstrom": 10.758, "positions_angstrom": {"Al": [[2.171, 3.326, 0.059], [6.932, 3.137, 3.04], [0.192, 0.932, 0.166], [0.244, 7.083, 7.383], [6.429, 3.4, 5.864], [3.786, 9.912, 3.528], [4.626, 1.758, 8.293]], "In": [[2.729, 4.639, 8.117], [8.066, 0.518, 4.005], [1.478, 1.483, 7.994], [9.562, 6.601, 4.374], [9.922, 3.52, 2.934], [10.003, 9.582, 2.192], [2.881, 9.658, 6.499], [5.95, 9.047, 5.609], [8.365, 6.881, 9.37], [2.412, 9.563, 0.018], [5.464, 9.41, 9.247], [2.569, 6.709, 5.434], [10.169, 9.697, 6.057], [4.671, 1.049, 0.873], [0.687, 6.773, 0.107], [7.823, 1.402, 0.568], [3.626, 1.836, 5.401]], "O": [[0.374, 2.472, 4.289], [3.954, 10.757, 9.941], [6.175, 7.029, 5.696], [9.302, 10.382, 7.95], [9.39, 0.139, 0.083], [6.428, 4.81, 7.177], [4.427, 5.726, 9.267], [6.481, 10.594, 0.147], [5.546, 8.331, 3.406], [6.242, 4.37, 4.281], [5.655, 5.913, 1.701], [3.389, 0.787, 7.399], [4.586, 8.57, 7.391], [7.945, 9.881, 2.483], [10.645, 2.887, 7.676], [8.115, 4.287, 2.241], [1.326, 4.851, 9.872], [9.624, 5.671, 0.221], [3.789, 5.677, 6.699], [1.679, 7.943, 6.916], [7.808, 6.751, 3.246], [3.249, 3.057, 3.598], [4.972, 8.3, 0.308], [7.784, 7.83, 0.552], [1.086, 3.729, 1.945], [0.313, 8.809, 0.531], [2.647, 0.527, 4.043], [7.664, 10.236, 5.829], [1.075, 0.071, 9.642], [6.954, 5.156, 10.29], [5.984, 0.397, 8.142], [0.82, 5.432, 7.178], [4.567, 10.432, 5.172], [10.308, 7.623, 8.93], [1.312, 5.347, 4.421], [9.802, 7.618, 6.171], [2.255, 6.51, 1.708], [7.722, 2.629, 7.048], [10.656, 7.734, 3.058], [2.213, 3.127, 6.474], [2.507, 7.593, 10.058], [8.55, 2.751, 9.84], [3.867, 6.002, 3.866], [2.758, 1.874, 1.033], [5.037, 2.624, 6.674], [6.86, 2.114, 4.538], [5.664, 2.736, 9.457], [6.074, 2.586, 1.512], [8.918, 5.075, 8.362], [0.447, 0.671, 1.87], [0.487, 2.574, 10.455], [1.072, 10.707, 6.614], [9.54, 4.567, 4.838], [8.498, 1.947, 2.51], [2.972, 2.8, 9.164], [9.946, 10.421, 4.183], [5.128, 10.634, 2.492], [2.8, 9.452, 2.041], [6.746, 7.768, 8.483], [3.514, 4.462, 0.802], [2.834, 8.592, 4.525]], "Sn": [[7.757, 5.973, 1.306], [2.617, 4.818, 2.861], [7.764, 0.702, 7.438], [5.837, 6.309, 3.797], [6.325, 9.113, 1.648], [5.368, 6.546, 7.555], [1.759, 1.801, 2.862], [3.942, 6.546, 0.329], [7.242, 3.839, 8.724], [0.46, 3.885, 5.834], [10.236, 3.966, 9.397]], "Zn": [[5.394, 4.023, 0.28], [10.181, 9.556, 9.541], [1.774, 8.08, 2.884]]}}, "structure_relaxed_by_dft": {"cubic_cell_side_angstrom": 10.724, "positions_angstrom": {"Al": [[2.157, 3.312, 0.069], [6.911, 3.134, 3.042], [0.188, 0.926, 0.163], [0.214, 7.046, 7.355], [6.403, 3.398, 5.845], [3.82, 9.858, 3.51], [4.596, 1.73, 8.297]], "In": [[2.735, 4.599, 8.086], [8.046, 0.519, 4.005], [1.469, 1.468, 7.973], [9.503, 6.553, 4.368], [9.899, 3.504, 2.911], [9.974, 9.537, 2.197], [2.857, 9.636, 6.45], [5.946, 9.037, 5.645], [8.332, 6.868, 9.327], [2.426, 9.55, 0.01], [5.452, 9.393, 9.212], [2.528, 6.681, 5.415], [10.142, 9.638, 6.042], [4.66, 1.071, 0.864], [0.695, 6.747, 0.104], [7.796, 1.409, 0.564], [3.64, 1.83, 5.385]], "O": [[0.373, 2.45, 4.271], [3.955, 0.047, 9.88], [6.162, 7.017, 5.68], [9.297, 10.342, 7.943], [9.352, 0.14, 0.079], [6.408, 4.813, 7.151], [4.426, 5.698, 9.244], [6.472, 10.56, 0.134], [5.487, 8.325, 3.382], [6.226, 4.373, 4.269], [5.622, 5.907, 1.683], [3.38, 0.771, 7.366], [4.544, 8.538, 7.379], [7.924, 9.837, 2.495], [10.603, 2.875, 7.654], [8.092, 4.282, 2.236], [1.334, 4.834, 9.832], [9.608, 5.629, 0.226], [3.76, 5.674, 6.68], [1.611, 7.951, 6.857], [7.765, 6.753, 3.223], [3.252, 3.038, 3.58], [4.965, 8.283, 0.293], [7.777, 7.816, 0.541], [1.087, 3.716, 1.921], [0.324, 8.773, 0.543], [2.662, 0.502, 4.034], [7.665, 10.219, 5.837], [1.078, 0.066, 9.613], [6.933, 5.152, 10.251], [5.978, 0.393, 8.097], [0.824, 5.413, 7.14], [4.578, 10.407, 5.153], [10.284, 7.584, 8.914], [1.288, 5.306, 4.391], [9.716, 7.571, 6.166], [2.256, 6.492, 1.7], [7.71, 2.633, 7.019], [10.614, 7.686, 3.066], [2.209, 3.113, 6.447], [2.511, 7.576, 10.013], [8.524, 2.742, 9.797], [3.848, 5.967, 3.87], [2.736, 1.85, 1.03], [5.019, 2.636, 6.686], [6.814, 2.103, 4.532], [5.658, 2.71, 9.446], [6.052, 2.594, 1.517], [8.893, 5.072, 8.321], [0.436, 0.663, 1.866], [0.48, 2.565, 10.418], [1.051, 10.698, 6.572], [9.482, 4.52, 4.829], [8.465, 1.947, 2.511], [2.975, 2.773, 9.146], [9.926, 10.38, 4.173], [5.131, 10.624, 2.474], [2.811, 9.423, 2.026], [6.727, 7.765, 8.439], [3.495, 4.44, 0.802], [2.841, 8.558, 4.508]], "Sn": [[7.732, 5.959, 1.294], [2.611, 4.793, 2.844], [7.774, 0.716, 7.446], [5.804, 6.311, 3.787], [6.311, 9.091, 1.637], [5.34, 6.534, 7.535], [1.759, 1.768, 2.863], [3.939, 6.532, 0.33], [7.214, 3.836, 8.691], [0.444, 3.851, 5.817], [10.2, 3.966, 9.372]], "Zn": [[5.372, 4.016, 0.277], [10.15, 9.509, 9.53], [1.762, 8.066, 2.88]]}}, "run_times": ["r²SCAN response to a field in our DFT code, 4 runs (99 to 104 atoms): 25 to 33 s each on one H100."]}